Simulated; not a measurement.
{"formula": "YZrIn2", "space_group": "P4/mmm", "property": "altermagnetism and spin splitting", "method": {"name": "r²SCAN", "program": "dft", "known_error": "Its classing of a given order agreed with a second analysis for all 137 antiferromagnets in our tests, so it is as sure as the calculated order and structure."}, "notes": ["The remaining notes are on the crystal's structure and ground state.", "r²SCAN can give a metal moments that are too large, or that the real one lacks, and can choose the wrong order."], "caution": "The crystal's structure or ground state is in some doubt; see the notes after the results.", "values": {"is_altermagnet": false, "largest_spin_moment_within_a_sphere_μB": 0.3}, "structure": {"cell": {"a": 3.271, "c": 8.926}, "sites": [["Y", "1a", 0, 0, 0], ["Zr", "1b", 0, 0, 0.5], ["In", "2h", 0.5, 0.5, 0.2614]], "relaxed_in": "r²SCAN", "starting_structure": "a calculated one from the Alexandria database"}, "ground_state": {"method": "r²SCAN", "program": "dft", "energy_above_hull_meV_per_atom": 38, "magnetic_order": "antiferromagnetic", "kind_of_order_is_decided_in_this_method": false}, "notes_on_the_results": {"notes": ["In the calculated order, spins are parallel out to 7.31 Å, and opposed in all of the Y–Y pairs at 8.93 Å and in none at 9.25 Å. The real crystal's pattern can be another.", "It isn't an altermagnet, since a translation takes one spin's atoms to the other's, which makes the two spins' bands the same at every k-point. None of the orders that were searched is one.", "The remaining notes are on the crystal's structure and ground state.", "The magnetic order is undecided, since the lowest states are too close to rank with confidence."]}}